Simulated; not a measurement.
{"formula": "LiReO4", "space_group": "P-1", "property": "effective masses", "method": {"name": "r²SCAN without spin–orbit coupling or phonons, as the bare bands' conductivity masses, averaged over each edge's carriers at 300 K", "program": "The DFT code and BoltzTraP2 26.3.1"}, "notes": ["A carrier's mass is the harmonic mean over directions.", "The distance to the next band is the least at one k-point, among the states within 0.1 eV of the edge.", "A density-of-states mass gives the effective density of states at 300 K, and can lie under the conductivity mass where a band isn't parabolic.", "Spin–orbit coupling on its heavy atoms can change the masses markedly.", "Coordinates of k are in the reciprocal axes of the conventional cell.", "The remaining notes are on the crystal's structure and ground state.", "The gap in r²SCAN is typically 20 to 30% too narrow, by our tests."], "caution": "Some of these results are doubtful; see the notes after them.", "structure": {"cell": {"a": 6.907, "b": 8.411, "c": 9.675, "alpha": 96.77, "beta": 106.96, "gamma": 101.44}, "sites": [["Li", "2i", 0.0345, 0.1187, 0.2858], ["Li", "2i", 0.2547, 0.6986, 0.9104], ["Li", "2i", 0.4648, 0.3091, 0.509], ["Re", "2i", 0.0243, 0.2937, 0.6219], ["Re", "2i", 0.2973, 0.4046, 0.1598], ["Re", "2i", 0.4946, 0.0074, 0.2441], ["O", "2i", 0.0181, 0.1198, 0.7011], ["O", "2i", 0.0576, 0.279, 0.147], ["O", "2i", 0.1376, 0.2767, 0.4837], ["O", "2i", 0.1606, 0.4673, 0.7541], ["O", "2i", 0.2279, 0.6916, 0.4559], ["O", "2i", 0.2513, 0.5687, 0.0766], ["O", "2i", 0.2707, 0.8728, 0.7574], ["O", "2i", 0.344, 0.9103, 0.0691], ["O", "2i", 0.3582, 0.1296, 0.3173], ["O", "2i", 0.4296, 0.297, 0.0719], ["O", "2i", 0.4457, 0.478, 0.3431], ["O", "2i", 0.4544, 0.1394, 0.6504]], "relaxed_in": "r²SCAN", "starting_structure": "a measured one from the Crystallography Open Database"}, "values": {"electron_mass_mₑ": 15, "electron_masses_by_direction_mₑ": {"at 17° from [01−1]": 12, "at 5° from [011]": 15, "at 13° from the normal to the bc plane": 24}, "electron_density_of_states_mass_mₑ": 13, "effective_density_of_conduction_states_at_300_K_per_cm3": 1.2e+21, "conduction_bottom_at": "zone-boundary point k = (0.5, −0.5, 0)", "distance_to_the_next_conduction_band_eV": 0.0, "hole_mass_mₑ": 21, "hole_masses_by_direction_mₑ": {"at 20° from [011]": 14, "at 11° from [01−1]": 22, "at 3° from the normal to the bc plane": 40}, "hole_density_of_states_mass_mₑ": 20, "effective_density_of_valence_states_at_300_K_per_cm3": 2.2e+21, "valence_top_at": "zone-boundary point k = (0.5, −0.5, 0)", "distance_to_the_next_valence_band_eV": 0.0}, "ground_state": {"method": "r²SCAN", "program": "dft", "energy_above_hull_meV_per_atom": 0, "magnetic_order": "none"}, "notes_on_the_results": {"on_the_method": {"known_error": "We have no test on bands as narrow as its electrons' and holes', whose masses depend strongly on the functional, and whose real carriers often hop as small polarons."}}, "run_times": {"this_property": ["r²SCAN single point with band energies, 6 runs (36 atoms, 24 k-points): from 10 s (bands at 14 k-points) to 60 s (bands at 320 k-points) on 16 vCPUs (AMD EPYC), summing to 3.4 min.", "BoltzTraP2, band interpolation and Boltzmann transport (36 atoms, 28 bands, 338 irreducible k-points): 13 s on 4 vCPUs (Intel Xeon).", "Together these used 54 vCPU-minutes."]}}